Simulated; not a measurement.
{"formula": "PbNi2F6", "space_group": "P-31m", "property": "magnetic ordering temperature, exchange couplings and magnons", "method": {"name": "r²SCAN+U (U = 2.4 eV on Ni) fit to collinear orders' energies, with a classical Monte Carlo", "program": "The DFT code and UppASD 6.0.2", "known_error": "On oxides and fluorides with a U it was mostly too low, and came within a quarter of the measured ordering temperature for 7 of 9 in our first test but only 1 of 11 in a second, where it gave 0.1 to 2 times the measured one, and it was far too high for a ferromagnetic iodide."}, "notes": ["These values belong to the calculated collinear order, which may well not be the real one, and another order would have others.", "The couplings are from the energies of collinear orders, with the relaxed crystal held. 13 runs were made, in cells of up to 18 atoms. The k-meshes have 36 to 81 points.", "The Curie–Weiss temperature is much rougher than an ordering temperature, and can have the wrong sign where couplings compete.", "With the same couplings, quantum spins S would have mean-field and Curie–Weiss temperatures (S + 1)/S times as large as these classical ones.", "With a U the couplings and magnons may still be too strong. Classical spins order too low, which can hide that in the temperature.", "The values leave out spin–orbit coupling.", "The remaining notes are on the crystal's structure and ground state.", "In our tests on five chlorides and bromides, the gap in r²SCAN with a U was up to 1.5 eV too narrow. We have tested no fluoride, whose gap may be several eV too narrow.", "With spin–orbit coupling a gap in r²SCAN+U is usually too narrow, so it needn't be nearer the real one than the gap without.", "r²SCAN+U can choose the wrong magnetic order, or give one to a crystal that really has none."], "caution": "Some of these results are doubtful; see the notes after them.", "structure": {"cell": {"a": 5.276, "c": 5.284}, "sites": [["Pb", "1a", 0, 0, 0], ["Ni", "2d", "1/3", "2/3", 0.5], ["F", "6k", 0.3665, 0, 0.2907]], "relaxed_in": "r²SCAN+U (U = 2.4 eV on Ni)", "starting_structure": "a calculated one from the Alexandria database"}, "values": {"neel_temperature_K": null}, "ground_state": {"method": "r²SCAN+U", "program": "dft", "energy_above_hull_meV_per_atom": 16, "magnetic_order": "antiferromagnetic", "kind_of_order_is_decided_in_this_method": false}, "notes_on_the_results": {"notes": ["The fit is too poor for any of the figures below to be given as a value. Such a misfit comes from couplings of more than two spins, from orbitals that are filled differently in different orders, or from longer couplings than could be fitted.", "They are fitted to E = −Σ J e·e over pairs of unit vectors, so a positive J favours parallel spins. There are 6 couplings, out to 7.5 Å, which take in those of longer bonds. Of the couplings, 4 are too small to tell from none, and taken as none. The fit has no separate term for one bond within that reach, at 7.47 Å, so its coupling is either missing or taken in by others. The fit misses the energies by 0.11 meV per spin, where those energies span 1.7 meV per spin. The spins are Ni 2.0 μB, by the orders' net moments.", "The chief couplings in meV, each with the first atom's number of such neighbours and how their spins lie: Ni–Ni +0.45 (3 at 3.05 Å, parallel), −0.16 (2 at 5.28 Å, opposed).", "All of one atom's couplings add up to: Ni +1.68 meV. In such a sum each counts as positive where it favours this order. In the model, parallel spins lie 0.32 meV per spin above this order, with the structure held.", "In the model this order is stable against every small turn, so no spiral, canting or other order lies lower.", "In a classical Monte Carlo (UppASD) it orders at 4.2 K, against 6.5 K in mean field. The Curie–Weiss temperature is +4.0 K for these classical spins.", "Magnons, by UppASD's linear spin-wave theory without anisotropy: their band is 3.0 meV wide, and long waves travel at 0.26 km/s.", "The remaining notes are on the crystal's structure and ground state.", "The magnetic order is undecided, since the lowest states are too close to rank with confidence.", "The gap depends on the order: in r²SCAN+U and on the same k-points, another state, with a net moment of 4.0 μB per formula unit, has a gap that is 0.18 eV narrower."]}, "run_times": {"this_property": ["r²SCAN+U single point, 13 runs (spin-polarised): from 7 s (9 atoms, 81 k-points) to 20 s (18 atoms, 36 k-points) on 4 vCPUs, summing to 2.5 min.", "UppASD, classical Heisenberg Monte Carlo temperature scan with the model's ground state and spin waves (4 spins and 10 couplings per cell, supercells of some thousands of spins): 22 s on 16 vCPUs (AMD EPYC).", "Together these used 16 vCPU-minutes."]}}